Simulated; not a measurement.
{"formula": "BiSbOSe2", "space_group": "P4/nmm", "property": "Bader charges", "method": {"name": "r²SCAN+rVV10, with Bader's analysis of the density", "program": "our DFT code", "known_error": "In our tests on over 100 crystals, our DFT code's and VASP's mean charges of an element differed by 0.01 e in the median, and by about 0.3 e at most, in perchlorates, where our DFT code's match a calculation with all the electrons."}, "notes": ["Sites are numbered by element in the order of the structure's list, and are given only where an element's atoms differ by 0.05 e or more.", "A Bader charge is not an oxidation state: in a salt it's usually smaller, and in an alloy it also counts how the atoms share the space.", "Our own script averages the atoms' charges, and gives any maximum of the density on a bond between two like atoms of a non-metal or metalloid to those atoms.", "The values leave out spin–orbit coupling.", "The remaining notes are on the crystal's structure and ground state.", "The ground state's two gaps alone don't show whether spin–orbit coupling has inverted the bands.", "Without spin–orbit coupling, the gap in r²SCAN+rVV10 of a compound of Pb, Bi or Po can be far wider than the real one, as it is in PbTe and Bi₂Te₃."], "values": {"mean_charges_e": {"Bi": 1.77, "Sb": 1.0, "O": -1.23, "Se": -0.77}, "charges_of_unlike_sites_e": {"Se1": -0.71, "Se2": -0.82}, "mean_basin_volumes_Å3": {"Bi": 19.3, "Sb": 22.8, "O": 12.3, "Se": 29.9}}, "structure": {"origin_choice": 2, "cell": {"a": 3.995, "c": 14.318}, "sites": [["Bi", "2c", 0.25, 0.25, 0.0866], ["Sb", "2c", 0.25, 0.25, 0.6341], ["O", "2a", 0.75, 0.25, 0], ["Se", "2c", 0.25, 0.25, 0.3907], ["Se", "2c", 0.25, 0.25, 0.8115]], "relaxed_in": "r²SCAN+rVV10", "starting_structure": "a calculated one from the Alexandria database"}, "ground_state": {"method": "r²SCAN+rVV10", "program": "our DFT code", "energy_above_hull_meV_per_atom": 56, "magnetic_order": "none"}, "run_times": {"this_property": ["Our DFT code, r²SCAN+rVV10 single point with Bader charges (10 atoms, 196 k-points): 21 s on 4 vCPUs (AMD EPYC)."]}}